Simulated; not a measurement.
{"formula": "SrRu2Ge2", "space_group": "Fddd", "property": "orbital make-up of the electronic states", "method": {"name": "r²SCAN, with Löwdin's projections of the states", "program": "our DFT code", "known_error": "In our tests on 61 crystals, our DFT code and VASP agreed within 0.05 eV on a centre and 1 point on a share nine times in ten, but another choice of orbitals often changes a share by 10 to 60% of itself, and typically moves a centre by 0.1 eV, or by 0.3 for an early metal's d and 0.7 for a metal's p."}, "notes": ["Our DFT code projects the states on free atoms' orbitals, made orthogonal by Löwdin's method, and our own script averages over energy, so counts and shares are approximate.", "A shell's centre is the mean energy of the middle 80% of its filled states, over all its element's atoms, and its marks are the means around their 10% and 90% points. Its count includes its share of the bonds, so a formally empty shell has one too.", "Energies are from the Fermi level, and states are counted down to −12 eV, or −17 for Ge 4s and Ge 4p. A shell may have gaps between its marks, so its centre is a mean and needn't be a level. Weight in a distant band can pull a mark far out, and the centre too.", "Densities of states are of both spins, and are converged to about 5%, except beside narrow peaks and in dips. Those at the Fermi level are averaged over about 0.1 eV, so beside a steep edge they take in its tail.", "The rest of the states lies in shells that aren't named, such as most elements' outer s, or in no orbital, as between the atoms. Most metals' empty p shells aren't projected on, so their neighbours' counts and shares take in part of that weight.", "The empty d shell of Sr is projected on for the shares, and not for the counts.", "The d shell of Sr is wide enough to take in part of the neighbours' states, so its weight at the Fermi level can be too high."], "structure": {"origin_choice": 2, "cell": {"a": 6.151, "b": 10.396, "c": 12.822}, "sites": [["Sr", "8a", 0.125, 0.125, 0.125], ["Ru", "16g", 0.125, 0.125, 0.5047], ["Ge", "16f", 0.125, 0.4449, 0.125]], "relaxed_in": "r²SCAN", "starting_structure": "a calculated one from the Alexandria database"}, "values": {"filled_shells": {"Ru 4d": {"electrons_per_atom": 7.6, "centre_eV": -2.08, "lower_mark_eV": -4.4, "upper_mark_eV": -0.7}, "Ge 4s": {"electrons_per_atom": 1.4, "centre_eV": -8.85, "lower_mark_eV": -9.8, "upper_mark_eV": -6.2}, "Ge 4p": {"electrons_per_atom": 2.8, "centre_eV": -3.06, "lower_mark_eV": -4.6, "upper_mark_eV": -1.2}}, "states_at_the_fermi_level_per_eV_per_atom": 0.2, "mean_states_per_eV_per_atom_in_ranges_from_the_fermi_level": {"−1.5 to 0 eV": 1.01, "−0.3 to 0 eV": 0.34, "0 to 0.3 eV": 0.16, "0 to 1.5 eV": 0.38}, "shares_at_the_fermi_level_percent": {"Ru 4d": 66, "Ge 4p": 20, "Sr 4d": 7, "Ge 4s": 2, "the rest": 5}, "states_at_the_fermi_level_per_eV_per_atom_of_its_element": {"Sr 4d": 0.074, "Ru 4d": 0.34, "Ge 4s": 0.008, "Ge 4p": 0.1}}, "ground_state": {"method": "r²SCAN", "program": "our DFT code", "energy_above_hull_meV_per_atom": 0, "magnetic_order": "none"}, "notes_on_the_results": {"notes": ["Within 1.5 eV of the Fermi level the density of states, per eV and atom and averaged over about 0.1 eV, is highest (1.85) at −1.15 eV. It stays above half of that from −1.48 to −0.63 eV. Within 1.5 eV of the Fermi level it is lowest (0.14) at +0.10 eV."]}, "run_times": {"this_property": ["Our DFT code, r²SCAN single point with density of states, 2 runs (10 atoms, 7×7×7 k-mesh, 14×14×14 k-mesh for the density of states): 39 to 41 s each on 16 vCPUs (AMD EPYC).", "Of these, the runs added for the analysis of the shells (methods run: r²SCAN) used 10 vCPU-minutes.", "Of these, the runs added for the analysis of the Fermi level (methods run: r²SCAN) used 11 vCPU-minutes.", "A calculation may also rest on runs that weren't added for it."]}}